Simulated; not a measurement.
{"material": "amorphous SiO₂/largely crystalline HfO₂ with an oxide layer of 50% Be and 50% Ce", "family": "dipole layers between amorphous silica and largely crystalline hafnia", "design": {"dopant": "Be", "codopant": "Ce", "share": 50}, "added_cations_1e14_per_cm2": {"Be": 3.63, "Ce": 3.63}, "method": "Learned potentials made this structure. NEP89 quenched the two films, and PET-MAD relaxed them, and then, with every mass set to 25 u, melted the middle of the stack at 5000 K, held it at 3200 K for 4.5 ps, cooled it to 1400 K in 9 ps and then to 100 K, and relaxed it. r²SCAN at 500 eV (PAW, Γ point, dipole correction) then relaxed it for up to 12 steps, towards 0.12 eV/Å. Atoms tagged 0 stayed where the potentials put them, and those tagged 2 moved as one body. The undoped stacks' and crystalline oxides' values were calculated beforehand in the DFT code, with the same PAW files. A threshold shift is the vacuum step of a blank, which is the same stack with a layer of HfO₂, less this stack's.", "check_against_measurements": "This method missed its check: for six elements, differences between mean shifts were 0.32 V off, where 0.25 was allowed and predicting no change gives 0.44. That supports a large change's direction, and not its size. The other quantities are unchecked. No measured shift was compared for Be. No measured shift was compared for Ce.", "limits": "There is no silicon channel, gate metal or fixed charge, and the layer was put at the interface by hand. The potentials have no explicit long-range electrostatics. PET-MAD's energies favour large dipoles more than r²SCAN's do, so it probably exaggerates differences between layers. The slab's free faces can set its gap. The melt's height is fixed by an assumed volume for each oxide, which the added thickness mostly repeats.", "note": "This is one small glass. Its step scatters from glass to glass by 0.6 to 1.2 V, depending on the layer, so only the mean of many is a prediction. A state's shares are as the DFT code divides it among the atoms, and another division would give other shares.", "zero_of_the_shifts": "The blank only adds HfO₂ to HfO₂, which should shift nothing, yet its vacuum step lies 0.26 ± 0.05 V from that of the stack with no layer, for an unknown cause. So the zero of these shifts is unsure by about that much, and those from the blank were mostly more negative than the measured ones.", "threshold_shift_of_all_cells_V": {"mean": -0.338, "standard_error": 0.061, "cells": 125, "mean_from_the_stack_with_no_layer": -0.088}, "r2SCAN": {"vacuum_step_hafnia_less_silica_eV": -1.352, "slab_gap_eV": 1.741, "highest_filled_state_shares": {"O": 0.92, "Si": 0.02, "Hf": 0.0, "Ce": 0.06, "Be": 0.01}, "lowest_empty_state_shares": {"O": 0.03, "Si": 0.0, "Hf": 0.0, "Ce": 0.97, "Be": 0.0}, "threshold_shift_V": -0.062, "largest_force_left_eV_per_angstrom": 0.101, "dopants": {"Be": {"effective_coordination_number": 2.95, "oxygen_bond_angstrom": 1.561, "share_of_its_oxygens_on_Si": 0.42, "share_of_its_oxygens_on_Hf": 0.42}, "Ce": {"effective_coordination_number": 3.67, "oxygen_bond_angstrom": 2.145, "share_of_its_oxygens_on_Si": 0.59, "share_of_its_oxygens_on_Hf": 0.35}}, "Si_O_Si_bridges": 40, "oxygens_on_one_Si": 16, "O_O_bonds": 0}, "structure_from_the_learned_potentials": {"cell_angstrom": [10.5, 10.5, 29.0], "elements": "O O O O O Si Si O Si Si Si O Si Si O O O Si O Si Si O O Si Si Si O O O O O Si O O O O O O O O Si O O O Si O O O O O O O O Si O O O Si Si O Si Si Si O Si O Si O O O O O Hf O O O Hf O Hf O O O O O O O Hf O O O Hf Hf O O O O Hf O O O O O O Hf Hf O Hf O Hf O O Hf O O Hf Hf O O Hf O Hf O Hf O Hf O Hf O O Hf O Hf O O Hf O O O O O O O Hf Hf O Ce Ce O O O O O O O Be O Ce O Ce Be Be O O Be", "tags": "10101100000011110010110100110001001100111010000101011100101101001011011021122222121211221221222121211111111222211122211221121112221212122121121111111111111111111111", "positions_angstrom": [[1.68, 9.954, 11.271], [6.463, 9.793, 5.481], [9.912, 5.78, 12.835], [7.145, 3.904, 5.862], [0.296, 3.376, 12.312], [9.286, 0.827, 9.221], [5.062, 9.721, 6.319], [4.737, 3.018, 6.405], [2.286, 0.317, 6.399], [1.471, 7.931, 7.668], [6.609, 5.971, 8.754], [3.157, 4.156, 8.135], [1.866, 10.499, 12.894], [0.333, 7.131, 12.707], [1.198, 8.252, 9.246], [3.224, 6.36, 14.92], [5.326, 6.929, 8.38], [5.747, 4.28, 6.597], [2.282, 1.583, 12.606], [3.699, 2.698, 7.595], [0.524, 9.049, 10.486], [6.018, 9.259, 13.06], [3.79, 0.089, 5.763], [1.302, 4.186, 16.258], [8.681, 3.822, 6.43], [6.807, 9.943, 8.748], [9.868, 10.056, 9.99], [0.469, 10.406, 13.64], [4.597, 8.189, 6.21], [6.177, 4.528, 8.148], [0.676, 4.201, 8.774], [1.883, 3.099, 12.149], [8.748, 3.639, 8.05], [8.982, 10.395, 5.542], [10.334, 7.878, 14.087], [8.166, 3.771, 12.757], [1.889, 9.407, 7.11], [8.011, 6.479, 8.034], [9.754, 2.185, 9.938], [7.645, 0.755, 9.207], [2.189, 4.399, 9.448], [4.516, 2.015, 8.814], [1.293, 8.658, 16.607], [9.978, 0.842, 7.758], [9.97, 1.032, 6.142], [5.452, 10.163, 7.858], [8.366, 7.775, 5.719], [2.31, 3.146, 10.554], [2.732, 6.909, 7.416], [2.673, 4.277, 12.953], [0.962, 0.732, 5.535], [5.084, 0.734, 11.474], [6.471, 1.155, 13.786], [3.381, 4.821, 14.332], [9.45, 2.54, 5.783], [2.49, 1.681, 7.272], [4.456, 7.239, 11.685], [7.912, 9.303, 6.06], [5.312, 7.781, 10.344], [6.482, 8.982, 10.011], [9.066, 6.73, 6.774], [9.509, 4.37, 12.126], [4.341, 6.862, 7.07], [4.889, 5.607, 6.165], [9.091, 3.314, 16.063], [9.337, 5.275, 6.092], [9.748, 3.69, 9.32], [1.467, 3.859, 17.864], [0.046, 7.358, 7.104], [2.565, 5.737, 10.203], [9.267, 4.645, 10.527], [7.828, 9.237, 7.694], [9.602, 9.335, 21.979], [1.658, 2.291, 19.791], [1.899, 6.98, 12.484], [0.215, 0.585, 21.699], [6.933, 7.585, 23.07], [5.782, 2.335, 23.509], [4.343, 2.333, 21.989], [2.974, 9.326, 23.452], [9.417, 9.336, 19.858], [0.53, 5.835, 23.515], [9.147, 3.442, 17.699], [5.783, 5.838, 23.509], [6.878, 7.036, 14.886], [9.428, 2.314, 19.891], [6.934, 4.086, 23.075], [2.973, 5.83, 23.463], [4.289, 0.624, 17.925], [0.215, 4.083, 21.702], [9.599, 2.335, 21.982], [2.24, 7.04, 16.798], [2.937, 0.583, 21.504], [5.462, 4.083, 21.693], [2.974, 2.326, 23.468], [5.657, 9.441, 15.912], [9.601, 5.835, 21.978], [4.146, 2.396, 19.805], [0.53, 2.332, 23.519], [8.681, 9.529, 15.096], [6.892, 9.391, 19.483], [6.633, 4.573, 18.251], [8.976, 5.821, 19.785], [7.167, 0.257, 15.484], [0.291, 2.171, 18.345], [2.664, 3.888, 15.477], [0.234, 9.415, 18.116], [5.464, 7.581, 21.684], [4.345, 5.831, 21.988], [2.94, 7.571, 21.503], [8.221, 2.339, 23.447], [8.19, 7.7, 19.327], [3.112, 9.684, 13.538], [4.261, 5.632, 19.898], [1.682, 7.58, 23.088], [1.68, 4.08, 23.095], [8.19, 4.085, 21.49], [2.089, 6.691, 18.782], [5.124, 5.886, 18.173], [8.19, 0.589, 21.49], [6.931, 0.586, 23.072], [10.267, 8.036, 11.474], [2.868, 0.451, 19.387], [8.221, 9.336, 23.44], [2.887, 3.963, 19.409], [1.482, 0.616, 17.874], [8.008, 0.556, 19.318], [2.938, 4.073, 21.511], [0.531, 9.333, 23.516], [4.347, 9.331, 21.981], [4.184, 9.335, 19.762], [1.682, 0.581, 23.09], [9.494, 0.564, 17.924], [0.218, 7.586, 21.694], [8.121, 3.991, 19.379], [5.782, 9.335, 23.502], [8.222, 5.839, 23.442], [1.639, 9.199, 19.57], [8.192, 7.583, 21.487], [6.887, 2.276, 19.417], [4.207, 7.527, 17.265], [5.46, 0.585, 21.687], [5.434, 2.344, 17.956], [5.413, 9.301, 17.996], [4.135, 4.082, 17.807], [4.693, 8.191, 14.023], [6.675, 3.352, 14.233], [6.818, 0.497, 17.563], [5.85, 2.544, 16.06], [8.405, 4.633, 15.462], [0.203, 3.057, 15.837], [9.283, 7.934, 17.65], [8.352, 2.024, 15.483], [6.441, 6.436, 10.298], [2.344, 7.807, 19.881], [6.546, 7.324, 18.229], [8.676, 7.016, 15.48], [0.793, 5.702, 16.156], [3.805, 0.392, 10.047], [2.948, 6.618, 11.412], [10.023, 9.428, 14.27], [4.062, 8.778, 9.797], [4.954, 4.591, 14.125], [5.872, 0.252, 12.695]]}, "structure_after_r2SCAN": {"cell_angstrom": [10.5, 10.5, 29.0], "elements": "O O O O O Si Si O Si Si Si O Si Si O O O Si O Si Si O O Si Si Si O O O O O Si O O O O O O O O Si O O O Si O O O O O O O O Si O O O Si Si O Si Si Si O Si O Si O O O O O Hf O O O Hf O Hf O O O O O O O Hf O O O Hf Hf O O O O Hf O O O O O O Hf Hf O Hf O Hf O O Hf O O Hf Hf O O Hf O Hf O Hf O Hf O Hf O O Hf O Hf O O Hf O O O O O O O Hf Hf O Ce Ce O O O O O O O Be O Ce O Ce Be Be O O Be", "tags": "10101100000011110010110100110001001100111010000101011100101101001011011021122222121211221221222121211111111222211122211221121112221212122121121111111111111111111111", "positions_angstrom": [[1.644, 9.897, 11.258], [6.463, 9.793, 5.481], [9.906, 5.707, 12.846], [7.145, 3.904, 5.862], [0.418, 3.38, 12.26], [9.285, 0.809, 9.221], [5.062, 9.721, 6.319], [4.737, 3.018, 6.405], [2.286, 0.317, 6.399], [1.471, 7.931, 7.668], [6.609, 5.971, 8.754], [3.157, 4.156, 8.135], [1.905, 10.416, 12.861], [0.377, 7.034, 12.667], [1.217, 8.244, 9.242], [3.404, 6.076, 14.793], [5.326, 6.929, 8.38], [5.747, 4.28, 6.597], [2.33, 1.496, 12.524], [3.699, 2.698, 7.595], [0.502, 9.003, 10.473], [6.005, 9.016, 12.697], [3.79, 0.089, 5.763], [1.454, 3.817, 15.99], [8.681, 3.822, 6.43], [6.807, 9.943, 8.748], [9.852, 10.02, 9.984], [0.55, 10.316, 13.682], [4.597, 8.189, 6.21], [6.177, 4.528, 8.148], [0.676, 4.201, 8.774], [1.97, 3.008, 12.043], [8.748, 3.639, 8.05], [8.982, 10.395, 5.542], [10.442, 7.766, 14.053], [8.29, 3.567, 12.645], [1.889, 9.407, 7.11], [8.011, 6.479, 8.034], [9.771, 2.17, 9.932], [7.649, 0.757, 9.201], [2.18, 4.35, 9.42], [4.516, 2.015, 8.814], [1.54, 8.245, 16.421], [9.978, 0.842, 7.758], [9.97, 1.032, 6.142], [5.452, 10.163, 7.858], [8.366, 7.775, 5.719], [2.327, 3.032, 10.441], [2.732, 6.909, 7.416], [2.885, 4.157, 12.745], [0.962, 0.732, 5.535], [5.2, 0.727, 11.345], [6.712, 0.843, 13.531], [3.567, 4.568, 14.168], [9.45, 2.54, 5.783], [2.49, 1.681, 7.272], [4.445, 7.09, 11.622], [7.912, 9.303, 6.06], [5.358, 7.774, 10.374], [6.539, 8.942, 9.984], [9.066, 6.73, 6.774], [9.586, 4.299, 12.081], [4.341, 6.862, 7.07], [4.889, 5.607, 6.165], [9.243, 3.034, 15.827], [9.337, 5.275, 6.092], [9.755, 3.672, 9.303], [1.647, 3.379, 17.563], [0.046, 7.358, 7.104], [2.523, 5.677, 10.184], [9.312, 4.644, 10.51], [7.828, 9.237, 7.694], [9.797, 8.877, 21.724], [1.842, 1.878, 19.547], [1.935, 6.849, 12.473], [0.409, 0.128, 21.445], [7.128, 7.127, 22.816], [5.977, 1.877, 23.255], [4.537, 1.876, 21.735], [3.169, 8.869, 23.197], [9.624, 8.88, 19.611], [0.724, 5.378, 23.261], [9.39, 3.068, 17.463], [5.977, 5.381, 23.255], [6.915, 6.791, 14.594], [9.611, 1.876, 19.642], [7.129, 3.628, 22.821], [3.167, 5.372, 23.209], [4.454, 0.175, 17.698], [0.41, 3.626, 21.448], [9.794, 1.878, 21.727], [2.43, 6.618, 16.657], [3.132, 0.126, 21.25], [5.657, 3.626, 21.439], [3.168, 1.868, 23.214], [5.738, 9.12, 15.673], [9.795, 5.378, 21.724], [4.325, 1.976, 19.54], [0.725, 1.875, 23.264], [8.74, 9.295, 15.013], [7.1, 8.888, 19.21], [6.795, 4.005, 17.965], [9.153, 5.355, 19.527], [7.206, 0.022, 15.325], [0.477, 1.735, 18.115], [2.83, 3.554, 15.216], [0.424, 8.997, 17.888], [5.658, 7.124, 21.429], [4.54, 5.374, 21.734], [3.134, 7.114, 21.249], [8.416, 1.881, 23.193], [8.408, 7.23, 19.057], [3.198, 9.616, 13.406], [4.536, 5.176, 19.641], [1.877, 7.123, 22.834], [1.875, 3.622, 22.84], [8.385, 3.627, 21.236], [2.272, 6.105, 18.637], [5.347, 5.414, 17.902], [8.384, 0.132, 21.236], [7.126, 0.128, 22.818], [10.288, 7.942, 11.445], [3.054, 0.02, 19.141], [8.416, 8.878, 23.185], [3.052, 3.57, 19.136], [1.662, 0.182, 17.653], [8.194, 0.092, 19.09], [3.132, 3.615, 21.256], [0.726, 8.875, 23.262], [4.542, 8.874, 21.727], [4.407, 8.929, 19.542], [1.877, 0.124, 22.836], [9.671, 0.137, 17.696], [0.413, 7.128, 21.44], [8.304, 3.524, 19.13], [5.977, 8.877, 23.248], [8.417, 5.381, 23.188], [1.863, 8.701, 19.303], [8.387, 7.125, 21.233], [7.08, 1.817, 19.233], [4.394, 7.127, 17.161], [5.655, 0.128, 21.433], [5.622, 1.91, 17.764], [5.569, 8.854, 17.794], [4.291, 3.666, 17.533], [4.729, 8.025, 13.842], [6.795, 3.015, 14.049], [6.962, 0.095, 17.406], [5.955, 1.951, 15.816], [8.482, 4.354, 15.319], [0.32, 2.801, 15.438], [9.494, 7.519, 17.391], [8.47, 1.742, 15.308], [6.474, 6.423, 10.299], [2.492, 7.287, 19.677], [6.828, 6.799, 17.898], [8.693, 6.784, 15.237], [0.987, 5.345, 15.972], [3.772, 0.415, 10.06], [2.959, 6.503, 11.382], [10.11, 9.288, 14.256], [4.116, 8.802, 9.885], [5.139, 4.33, 14.027], [6.022, 0.037, 12.433]]}, "run_times": ["melt and quench of 2 cells with the learned potential PET-MAD, 64 runs (164 atoms): 2,115 to 5,025 s each on 4 vCPUs (AMD EPYC, Intel Xeon).", "r²SCAN relaxation, 128 runs (164 atoms): 393 to 2,494 s each on 16 vCPUs (AMD EPYC, Intel Xeon).", "HSE06 single point, 4 runs (164 atoms): 397 to 763 s each on 16 vCPUs (AMD EPYC)."]}